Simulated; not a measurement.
{"formula": "SrMnNiAs2", "space_group": "I-4m2", "property": "relaxed structure and formation energy", "method": {"name": "r²SCAN", "program": "dft", "known_error": "On magnetic metals in our tests, it missed measured formation enthalpies by 0.08 eV per atom and volumes by 2% on average. Its competing phases and elements may have used any of our builds. Put on one zero, their energies agreed within 0.13 meV per atom in nine of ten, but about one magnetic run in fifty ended in another state."}, "notes": ["A learned potential took the relaxation's first steps, and DFT finished it. No distortion of lower symmetry was looked for, except any that an order of spins or orbitals brings, so the crystal may be unstable against one.", "The hull is built from a list of measured and predicted phases of these elements, in the same method. Most of those were relaxed by a learned potential and then loosely by DFT, which in a few left the potential's cell as it was.", "In our tests the cohesive energies of 22 transition metals missed by 0.4 eV per atom on average, and a compound carries its elements' errors in proportion.", "The states at the Fermi level are averaged over about 0.1 eV.", "Our list of phases has no other structure of this formula, so none was compared.", "r²SCAN can give a metal moments that are too large, or that the real one lacks, and can choose the wrong order."], "caution": "Some of these results are doubtful; see the notes after them.", "values": {"formation_energy_eV_per_atom": -0.774, "energy_above_hull_meV_per_atom": 55, "cohesive_energy_eV_per_atom": 3.86, "band_gap_eV": 0.0, "states_at_fermi_level_per_eV_per_atom": 0.47, "unenhanced_sommerfeld_coefficient_mJ_per_K2_per_mol_of_atoms": 1.1, "density_g_per_cm3": 5.89, "volume_Å3_per_atom": 19.79, "magnetic_order": "ferrimagnetic", "kind_of_order_is_decided_in_this_method": false, "net_moment_μB_per_formula_unit": 3.04, "dimensions_of_bonding": 3, "is_polar": false, "nearest_neighbours_Å": {"Mn–As": 2.42, "Ni–As": 2.42, "Sr–As": 3.32}, "neighbours": {"Sr": "8 As at 3.32 Å [SrAs₈ cube]", "Mn": "4 As at 2.42 Å and 4 Ni at 2.84 Å [MnAs₄ tetrahedron]", "Ni": "4 As at 2.42 Å and 4 Mn at 2.84 Å [NiAs₄ tetrahedron]", "As": "2 Mn at 2.42 Å, 2 Ni at 2.42 Å and 4 Sr at 3.32 Å"}, "shortest_distances_of_other_pairs_Å": {"Sr–Mn": 3.66, "Sr–Ni": 3.66}, "lowest_mixture_of_other_formulas": [{"formula": "SrMn2As2", "space_group": "P-3m1", "share_of_atoms": 0.5, "formation_energy_eV_per_atom": -0.929, "structure_is_from": "the Materials Project"}, {"formula": "SrNi2As2", "space_group": "I4/mmm", "share_of_atoms": 0.5, "formation_energy_eV_per_atom": -0.729, "structure_is_from": "the Materials Project"}], "energy_above_that_mixture_meV_per_atom": 55}, "structure": {"cell": {"a": 4.023, "c": 12.23}, "sites": [["Sr", "2a", 0, 0, 0], ["Mn", "2c", 0, 0.5, 0.25], ["Ni", "2d", 0, 0.5, 0.75], ["As", "4e", 0, 0, 0.3605]], "relaxed_in": "r²SCAN", "before_relaxation": {"source": "a calculated one from the Open Quantum Materials Database", "space_group": "I-4m2", "cell": {"a": 4.062, "c": 11.841}, "sites": [["Sr", "2a", 0, 0, 0], ["Mn", "2c", 0, 0.5, 0.25], ["Ni", "2d", 0, 0.5, 0.75], ["As", "4e", 0, 0, 0.3614]]}}, "notes_on_the_results": {"notes": ["Through its 8 As, Sr shares faces with 4 Sr, edges with 4 Sr, 4 Mn and 4 Ni, and corners with 8 Mn and 8 Ni. Through its 4 As, Mn shares edges with 4 Sr and 4 Ni, and corners with 8 Sr and 4 Mn (Mn–As–Mn 112°). Through its 4 As, Ni shares edges with 4 Sr and 4 Mn, and corners with 8 Sr and 4 Ni (Ni–As–Ni 112°).", "The formation energy is relative to fcc Sr (ferromagnetic in r²SCAN, unlike the real metal; the moments lower that metal by about 8 meV per Sr atom), antiferromagnetic δ-Mn (lower in r²SCAN than its usual form), ferromagnetic fcc Ni and black As (not its usual form).", "The relaxed crystal is itself among the listed phases, one from OQMD.", "The magnetic order is undecided, since the lowest states are too close to rank with confidence."]}, "run_times": {"relaxation_and_ground_state": ["The learned potential PET-OMat, first guess at the structure, which DFT may not use (5 atoms): 11 s on 4 vCPUs (AMD EPYC).", "r²SCAN single point, 9 runs (spin-polarised): from 6 s (5 atoms, 288 k-points, light settings) to 35 s (10 atoms, 432 k-points) on 4 vCPUs (AMD EPYC), summing to 3.0 min.", "r²SCAN single point (20 atoms, 256 k-points, spin-polarised): 38 s on 16 vCPUs (AMD EPYC).", "r²SCAN relaxation (5 atoms, 400 k-points, spin-polarised, 6 steps): 14 s on 4 vCPUs (AMD EPYC).", "r²SCAN relaxation, 2 runs (spin-polarised, 5 steps): 17 s (10 atoms, 243 k-points) and 30 s (20 atoms, 98 k-points) on 16 vCPUs (AMD EPYC).", "r²SCAN single point (5 atoms, 288 k-points, spin-polarised, light settings): 15 s on 4 vCPUs (AMD EPYC).", "r²SCAN single point with band energies (5 atoms, 1,024 k-points, bands at 187 k-points, spin-polarised): 20 s on 16 vCPUs (AMD EPYC).", "r²SCAN single point with band energies, 2 runs (5 atoms, 1,024 k-points, spin-polarised): 30 s (bands at 10 k-points) and 31 s (bands at 17 k-points) on 4 vCPUs (AMD EPYC).", "Together these used 47 vCPU-minutes."]}}